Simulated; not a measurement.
{"material": "Ti₃Cu₄ on O-terminated diamond(001)", "family": "contacts to diamond", "design": {"semiconductor": "diamond", "face": "(001)", "contact": "Ti3Cu4", "termination": "O"}, "name": "Ti₃Cu₄ on O-terminated diamond(001)", "semiconductor": "diamond", "semiconductor_face": "(001)", "contact": "Ti3Cu4", "contact_structure": "relaxed from COD 1525233", "contact_space_group": "I4/mmm", "spin": "none, so any magnetic order is left out", "terminating_element": "O", "segregated_element": null, "method": "Periodic cells of alternating semiconductor and contact, each with two interfaces and its own orientation of the contact, which takes the strain. The learned potential PET-MAD chose each cell's endings and arrangement. Our DFT code then relaxed all but the semiconductor's middle in r²SCAN (PAW, 480 eV). A barrier joins r²SCAN's Fermi level to the bulk's HSE06 band edges through the electrostatic potential in that middle, with spin–orbit coupling in the valence edge. It and the interface energy are means of the cell's two interfaces. The interface energy is against the bulk semiconductor and the strained contact, whose strain energy is the learned potential's, at the chemical potentials given, which are in the middle of any range that is left free, and against the pure element for any added atoms. That with no reservoir has each cell at the potentials that favour it least, of those that the two crystals allow. A relaxation has settled once its forces are under 0.12 eV/Å and the next step promises under 0.03 eV, or once they are under 0.35 eV/Å and two steps have gained under 0.03 eV.", "check_against_measurements": {"summary": "This method failed its comparison with measurements on such contacts. Against published hole barriers of 38 contacts on bare or terminated diamond, it was 0.62 eV off (root mean square), and 0.31 eV too high on average. The difference between two contacts or terminations was 0.66 eV off, which ties with the 0.67 eV of predicting none. Compounds and interface energies are unchecked. That comparison came before terminated faces were made to keep their order, and a rerun of most of those cases was no better. The calculated gap is 5.30 eV, against a measured 5.47 (as quoted by Baumann and Nemanich, Journal of Applied Physics 83, 2072, 1998). So these values are this method's, and aren't known to be a real contact's.", "properties": {}}, "notes": ["with one cell, the barrier is that of the arrangement found, and another search could give a different one", "the interface energy includes the added atoms' binding, against their own gas or crystal, so it can be negative", "every interface is clean and at 0 K; the search lets the outer 3 to 4 Å of each crystal mix, which for a reactive metal can take up most or all of the contact, as that may be only 11 Å thick", "the search is short and can miss the lowest arrangement, and the barriers have no image lowering or band bending", "the k-mesh is shifted to leave out the zone's centre, so states at a band's very edge aren't sampled; a negative barrier means that the Fermi level lies in the band, and its size is rough", "VASP supplied the band edges' small steps from the k-mesh to the true extrema, and the spin–orbit shift", "each face has one terminating atom for each of its outer atoms, and the search favoured arrangements that keep that layer on it under the contact"], "electron_barrier_eV": 2.85, "hole_barrier_eV": 2.45, "hse06_band_gap_eV": 5.3, "interface_energy_J_per_m2": -4.97, "interface_energy_with_no_reservoir_J_per_m2": -4.84, "values_are": "means over the cells", "cells_without_a_result": 0, "barrier_standard_error_eV": 0.52, "barrier_standard_error_is": "from the 0.52 eV by which such a contact's cells usually scatter", "chemical_potentials_against_the_elements_eV": {"C": 0.0, "Ti": -0.16, "Cu": -0.12}, "cells": [{"contact_face": "(001)", "contact_strains_percent": [2.2, 2.2], "area_angstrom2": 50.7, "formula": "C152Cu40O16Ti35", "electron_barrier_eV": 2.85, "hole_barrier_eV": 2.45, "interface_energy_J_per_m2": -4.97, "k_mesh": [4, 4, 1], "largest_force_eV_per_angstrom": 0.289, "relaxation_settled": true, "thickest_mixed_layer_angstrom": 0.0, "contact_atoms": 75, "contact_atoms_over_3.6_angstrom_from_the_semiconductors": 65, "structure_from_the_learned_potential": {"lattice_angstrom": [[5.035, 5.035, 0.0], [-5.035, 5.035, 0.0], [-4.333, -0.264, 40.748]], "species": ["Cu", "Cu", "Cu", "Cu", "Cu", "Cu", "Cu", "Cu", "Cu", "Cu", "Ti", "Ti", "Ti", "Ti", "Ti", "O", "O", "O", "O", "O", "O", "O", "O", "C", "C", "C", "C", "C", "C", "C", "C", "C", "C", "C", "C", "C", "C", "C", "C", "C", "C", "C", "C", "C", "C", "C", "C", "C", "C", "C", "C", "C", "C", "C", "C", "C", "C", "C", "C", "C", "C", "C", "C", "C", "C", "C", "C", "C", "C", "C", "C", "C", "C", "C", "C", "C", "C", "C", "C", "C", "C", "C", "C", "C", "C", "C", "C", "C", "C", "C", "C", "C", "C", "C", "C", "C", "C", "C", "C", "C", "C", "C", "C", "C", "C", "C", "C", "C", "C", "C", "C", "C", "C", "C", "C", "C", "C", "C", "C", "C", "C", "C", "C", "C", "C", "C", "C", "C", "C", "C", "C", "C", "C", "C", "C", "C", "C", "C", "C", "C", "C", "C", "C", "C", "C", "C", "C", "C", "C", "C", "C", "C", "C", "C", "C", "C", "C", "C", "C", "C", "C", "C", "C", "C", "C", "C", "C", "C", "C", "C", "C", "C", "C", "C", "C", "O", "O", "O", "O", "O", "O", "O", "O", "Ti", "Ti", "Ti", "Ti", "Ti", "Cu", "Cu", "Cu", "Cu", "Cu", "Cu", "Cu", "Cu", "Cu", "Cu", "Ti", "Ti", "Ti", "Ti", "Ti", "Ti", "Ti", "Ti", "Ti", "Ti", "Cu", "Cu", "Cu", "Cu", "Cu", "Cu", "Cu", "Cu", "Cu", "Cu", "Ti", "Ti", "Ti", "Ti", "Ti", "Cu", "Cu", "Cu", "Cu", "Cu", "Cu", "Cu", "Cu", "Cu", "Cu", "Ti", "Ti", "Ti", "Ti", "Ti", "Ti", "Ti", "Ti", "Ti", "Ti"], "cartesian_positions_angstrom": [[0.648, 7.065, -12.446], [3.737, 6.184, -12.384], [-0.541, 4.224, -12.327], [2.992, 3.195, -12.278], [-3.082, 5.438, -12.201], [0.154, 9.254, -11.31], [-2.643, 3.111, -11.307], [0.817, 2.512, -11.265], [1.566, 4.936, -11.246], [-1.119, 6.282, -11.061], [3.776, 6.294, -9.684], [-1.057, 3.952, -9.548], [-1.445, 8.652, -9.527], [1.118, 6.386, -9.258], [-3.644, 6.211, -9.245], [4.95, 5.028, -8.442], [-2.432, 2.524, -8.44], [-0.048, 2.484, -8.429], [2.568, 5.076, -8.43], [-2.406, 4.995, -8.388], [-0.104, 7.599, -8.381], [2.46, 2.529, -8.315], [0.06, 5.028, -8.31], [4.58, 5.03, -7.065], [-2.065, 2.514, -7.066], [-0.44, 2.506, -7.059], [2.95, 5.045, -7.058], [-2.056, 5.029, -7.044], [-0.469, 7.557, -7.044], [-0.426, 5.043, -7.015], [-2.1, 7.55, -7.014], [-2.424, 3.769, -6.246], [2.584, 6.298, -6.252], [-0.077, 1.252, -6.256], [-0.092, 8.812, -6.243], [-0.075, 3.772, -6.238], [-2.435, 6.289, -6.228], [2.587, 3.782, -6.234], [-0.091, 6.302, -6.226], [-3.777, 6.291, -5.419], [1.246, 6.3, -5.412], [1.26, 8.812, -5.434], [1.254, 3.776, -5.415], [3.773, 6.289, -5.277], [3.768, 3.785, -5.261], [-1.251, 3.76, -5.257], [-1.261, 6.299, -5.246], [1.26, 2.518, -4.494], [1.262, 7.561, -4.499], [-3.779, 5.034, -4.502], [1.258, 5.032, -4.494], [-1.259, 2.504, -4.408], [-1.26, 7.562, -4.403], [-1.257, 5.032, -4.41], [3.777, 5.036, -4.408], [0.0, 0.0, -3.561], [0.0, 2.518, -3.561], [-2.518, 2.518, -3.561], [-2.518, 5.036, -3.561], [2.518, 2.518, -3.561], [2.518, 5.036, -3.561], [0.0, 5.036, -3.561], [0.0, 7.553, -3.561], [0.0, 1.259, -2.67], [0.0, 3.777, -2.67], [-2.518, 3.777, -2.67], [-2.518, 6.294, -2.67], [2.518, 3.777, -2.67], [2.518, 6.294, -2.67], [0.0, 6.294, -2.67], [0.0, 8.812, -2.67], [-3.777, 3.777, -1.78], [1.259, 1.259, -1.78], [-1.259, 1.259, -1.78], [-1.259, 3.777, -1.78], [-1.259, 6.294, -1.78], [3.777, 3.777, -1.78], [1.259, 3.777, -1.78], [1.259, 6.294, -1.78], [-3.777, 5.036, -0.89], [1.259, 2.518, -0.89], [-1.259, 2.518, -0.89], [-1.259, 5.036, -0.89], [-1.259, 7.553, -0.89], [3.777, 5.036, -0.89], [1.259, 5.036, -0.89], [1.259, 7.553, -0.89], [-2.518, 2.518, 0.0], [-2.518, 5.036, 0.0], [0.0, 0.0, 0.0], [0.0, 2.518, 0.0], [0.0, 5.036, 0.0], [0.0, 7.553, 0.0], [2.518, 2.518, 0.0], [2.518, 5.036, 0.0], [-2.518, 3.777, 0.89], [-2.518, 6.294, 0.89], [0.0, 1.259, 0.89], [0.0, 3.777, 0.89], [0.0, 6.294, 0.89], [0.0, 8.812, 0.89], [2.518, 3.777, 0.89], [2.518, 6.294, 0.89], [-1.259, 1.259, 1.78], [-1.259, 3.777, 1.78], [-3.777, 3.777, 1.78], [1.259, 1.259, 1.78], [1.259, 3.777, 1.78], [1.259, 6.294, 1.78], [-1.259, 6.294, 1.78], [3.777, 3.777, 1.78], [-1.259, 2.518, 2.67], [-1.259, 5.036, 2.67], [-3.777, 5.036, 2.67], [1.259, 2.518, 2.67], [1.259, 5.036, 2.67], [1.259, 7.553, 2.67], [-1.259, 7.553, 2.67], [3.777, 5.036, 2.67], [0.0, 0.0, 3.561], [0.0, 2.518, 3.561], [-2.518, 2.518, 3.561], [-2.518, 5.036, 3.561], [2.518, 2.518, 3.561], [2.518, 5.036, 3.561], [0.0, 5.036, 3.561], [0.0, 7.553, 3.561], [-2.507, 6.307, 4.445], [-0.01, 3.765, 4.449], [2.52, 3.763, 4.447], [0.001, 6.306, 4.448], [-0.002, 8.799, 4.448], [2.527, 6.308, 4.45], [-2.516, 3.765, 4.45], [0.002, 1.272, 4.448], [-1.26, 8.796, 5.337], [-1.253, 1.27, 5.342], [1.265, 6.301, 5.331], [-1.255, 6.309, 5.339], [1.257, 8.8, 5.335], [1.256, 3.768, 5.327], [-1.263, 3.761, 5.348], [1.265, 1.272, 5.329], [-1.254, 5.037, 6.181], [-3.78, 5.036, 6.173], [3.78, 5.03, 6.181], [1.264, 5.032, 6.179], [-1.263, 7.553, 6.28], [-1.261, 2.514, 6.285], [1.257, 7.551, 6.267], [1.253, 2.524, 6.267], [-2.52, 5.035, 7.022], [5.032, 5.032, 7.039], [0.012, 5.04, 7.035], [2.521, 5.038, 7.04], [-2.521, 2.514, 7.198], [0.002, 7.558, 7.193], [-2.532, 7.557, 7.193], [0.004, 2.518, 7.207], [-2.524, 6.216, 7.992], [-2.506, 3.856, 7.999], [0.002, 6.225, 8.004], [-0.005, 8.887, 8.018], [-0.009, 1.174, 8.025], [2.517, 6.213, 8.032], [-0.003, 3.865, 8.023], [2.514, 3.859, 8.028], [-1.265, 5.875, 8.78], [-3.764, 4.2, 8.789], [-3.779, 5.83, 8.808], [-1.257, 4.25, 8.819], [1.26, 5.853, 8.832], [3.766, 4.216, 8.836], [3.773, 5.841, 8.844], [1.255, 4.227, 8.838], [-1.246, 6.356, 10.073], [1.256, 8.768, 10.093], [-3.818, 6.196, 10.149], [-1.22, 3.895, 10.158], [1.295, 6.251, 10.202], [3.743, 3.83, 10.211], [1.25, 3.863, 10.214], [3.787, 6.214, 10.22], [-2.593, 7.424, 10.992], [-2.423, 2.658, 11.041], [-4.877, 4.88, 11.287], [-0.176, 5.248, 11.319], [2.503, 5.034, 11.449], [-2.518, 5.064, 12.838], [0.416, 3.527, 13.029], [-1.247, 7.795, 13.028], [1.185, 7.085, 13.029], [-0.723, 1.29, 13.117], [0.476, 9.246, 14.027], [-1.793, 3.131, 14.091], [-0.518, 5.692, 14.112], [2.402, 4.883, 14.15], [1.574, 1.805, 14.133], [-1.534, 7.937, 15.564], [-2.593, 4.951, 15.622], [1.42, 6.955, 15.566], [0.429, 3.857, 15.586], [-0.592, 0.932, 15.6], [2.443, 4.919, 17.253], [1.456, 1.909, 17.276], [0.426, 8.974, 17.274], [-0.558, 5.921, 17.269], [-1.606, 2.92, 17.277], [-1.565, 7.946, 18.659], [-2.584, 4.94, 18.666], [1.432, 6.943, 18.661], [0.433, 3.908, 18.66], [-0.584, 0.917, 18.657], [2.443, 4.927, 19.914], [1.444, 1.908, 19.925], [0.437, 8.968, 19.921], [-0.574, 5.928, 19.926], [-1.59, 2.926, 19.926], [1.436, 6.947, 21.259], [0.433, 3.923, 21.261], [-0.578, 0.907, 21.251], [-1.581, 7.951, 21.257], [-2.591, 4.932, 21.27], [2.453, 4.937, 22.586], [1.439, 1.908, 22.591], [0.421, 8.965, 22.592], [-0.575, 5.937, 22.6], [-1.576, 2.918, 22.593], [1.436, 6.962, 23.854], [0.445, 3.928, 23.857], [-0.569, 0.91, 23.85], [-1.595, 7.947, 23.856], [-2.594, 4.924, 23.863], [2.445, 4.953, 25.227], [1.436, 1.892, 25.248], [0.413, 8.948, 25.246], [-0.575, 5.936, 25.262], [-1.57, 2.925, 25.243], [1.45, 6.967, 26.956], [0.479, 3.941, 26.926], [-0.599, 0.913, 26.896], [-1.622, 7.957, 26.92], [-2.598, 4.879, 26.946]]}, "structure_relaxed_in_r2scan": {"lattice_angstrom": [[5.035, 5.035, 0.0], [-5.035, 5.035, 0.0], [-4.334, -0.284, 40.841]], "species": ["Cu", "Cu", "Cu", "Cu", "Cu", "Cu", "Cu", "Cu", "Cu", "Cu", "Ti", "Ti", "Ti", "Ti", "Ti", "O", "O", "O", "O", "O", "O", "O", "O", "C", "C", "C", "C", "C", "C", "C", "C", "C", "C", "C", "C", "C", "C", "C", "C", "C", "C", "C", "C", "C", "C", "C", "C", "C", "C", "C", "C", "C", "C", "C", "C", "C", "C", "C", "C", "C", "C", "C", "C", "C", "C", "C", "C", "C", "C", "C", "C", "C", "C", "C", "C", "C", "C", "C", "C", "C", "C", "C", "C", "C", "C", "C", "C", "C", "C", "C", "C", "C", "C", "C", "C", "C", "C", "C", "C", "C", "C", "C", "C", "C", "C", "C", "C", "C", "C", "C", "C", "C", "C", "C", "C", "C", "C", "C", "C", "C", "C", "C", "C", "C", "C", "C", "C", "C", "C", "C", "C", "C", "C", "C", "C", "C", "C", "C", "C", "C", "C", "C", "C", "C", "C", "C", "C", "C", "C", "C", "C", "C", "C", "C", "C", "C", "C", "C", "C", "C", "C", "C", "C", "C", "C", "C", "C", "C", "C", "C", "C", "C", "C", "C", "C", "O", "O", "O", "O", "O", "O", "O", "O", "Ti", "Ti", "Ti", "Ti", "Ti", "Cu", "Cu", "Cu", "Cu", "Cu", "Cu", "Cu", "Cu", "Cu", "Cu", "Ti", "Ti", "Ti", "Ti", "Ti", "Ti", "Ti", "Ti", "Ti", "Ti", "Cu", "Cu", "Cu", "Cu", "Cu", "Cu", "Cu", "Cu", "Cu", "Cu", "Ti", "Ti", "Ti", "Ti", "Ti", "Cu", "Cu", "Cu", "Cu", "Cu", "Cu", "Cu", "Cu", "Cu", "Cu", "Ti", "Ti", "Ti", "Ti", "Ti", "Ti", "Ti", "Ti", "Ti", "Ti"], "cartesian_positions_angstrom": [[0.603, 7.156, -12.436], [3.772, 6.229, -12.404], [-0.502, 4.253, -12.379], [3.006, 3.258, -12.353], [-3.038, 5.404, -12.226], [0.129, 9.355, -11.33], [-2.604, 3.062, -11.314], [0.907, 2.561, -11.243], [1.576, 5.008, -11.238], [-1.143, 6.326, -11.032], [3.781, 6.296, -9.799], [-0.957, 4.094, -9.713], [-1.519, 8.543, -9.672], [1.124, 6.38, -9.188], [-3.641, 6.214, -9.209], [5.01, 5.059, -8.405], [-2.503, 2.492, -8.395], [-0.079, 2.508, -8.439], [2.594, 5.048, -8.433], [-2.376, 4.974, -8.408], [-0.136, 7.618, -8.392], [2.451, 2.516, -8.301], [0.072, 5.041, -8.293], [4.601, 5.042, -7.076], [-2.086, 2.511, -7.075], [-0.448, 2.515, -7.086], [2.964, 5.037, -7.082], [-2.051, 5.027, -7.068], [-0.469, 7.565, -7.058], [-0.418, 5.041, -7.016], [-2.103, 7.55, -7.019], [-2.439, 3.773, -6.254], [2.601, 6.292, -6.25], [-0.08, 1.26, -6.252], [-0.081, 8.818, -6.248], [-0.077, 3.77, -6.239], [-2.438, 6.288, -6.233], [2.591, 3.783, -6.238], [-0.081, 6.302, -6.228], [-3.778, 6.293, -5.426], [1.261, 6.296, -5.425], [1.259, 8.812, -5.432], [1.257, 3.777, -5.423], [3.778, 6.294, -5.265], [3.776, 3.785, -5.262], [-1.262, 3.767, -5.264], [-1.261, 6.294, -5.252], [1.26, 2.517, -4.498], [1.261, 7.552, -4.501], [-3.779, 5.036, -4.502], [1.257, 5.037, -4.497], [-1.26, 2.516, -4.409], [-1.26, 7.556, -4.406], [-1.258, 5.031, -4.407], [3.778, 5.036, -4.409], [0.0, 0.0, -3.561], [0.0, 2.518, -3.561], [-2.518, 2.518, -3.561], [-2.518, 5.036, -3.561], [2.518, 2.518, -3.561], [2.518, 5.036, -3.561], [0.0, 5.036, -3.561], [0.0, 7.553, -3.561], [0.0, 1.259, -2.67], [0.0, 3.777, -2.67], [-2.518, 3.777, -2.67], [-2.518, 6.294, -2.67], [2.518, 3.777, -2.67], [2.518, 6.294, -2.67], [0.0, 6.294, -2.67], [0.0, 8.812, -2.67], [-3.777, 3.777, -1.78], [1.259, 1.259, -1.78], [-1.259, 1.259, -1.78], [-1.259, 3.777, -1.78], [-1.259, 6.294, -1.78], [3.777, 3.777, -1.78], [1.259, 3.777, -1.78], [1.259, 6.294, -1.78], [-3.777, 5.036, -0.89], [1.259, 2.518, -0.89], [-1.259, 2.518, -0.89], [-1.259, 5.036, -0.89], [-1.259, 7.553, -0.89], [3.777, 5.036, -0.89], [1.259, 5.036, -0.89], [1.259, 7.553, -0.89], [-2.518, 2.518, 0.0], [-2.518, 5.036, 0.0], [0.0, 0.0, 0.0], [0.0, 2.518, 0.0], [0.0, 5.036, 0.0], [0.0, 7.553, 0.0], [2.518, 2.518, 0.0], [2.518, 5.036, 0.0], [-2.518, 3.777, 0.89], [-2.518, 6.294, 0.89], [0.0, 1.259, 0.89], [0.0, 3.777, 0.89], [0.0, 6.294, 0.89], [0.0, 8.812, 0.89], [2.518, 3.777, 0.89], [2.518, 6.294, 0.89], [-1.259, 1.259, 1.78], [-1.259, 3.777, 1.78], [-3.777, 3.777, 1.78], [1.259, 1.259, 1.78], [1.259, 3.777, 1.78], [1.259, 6.294, 1.78], [-1.259, 6.294, 1.78], [3.777, 3.777, 1.78], [-1.259, 2.518, 2.67], [-1.259, 5.036, 2.67], [-3.777, 5.036, 2.67], [1.259, 2.518, 2.67], [1.259, 5.036, 2.67], [1.259, 7.553, 2.67], [-1.259, 7.553, 2.67], [3.777, 5.036, 2.67], [0.0, 0.0, 3.561], [0.0, 2.518, 3.561], [-2.518, 2.518, 3.561], [-2.518, 5.036, 3.561], [2.518, 2.518, 3.561], [2.518, 5.036, 3.561], [0.0, 5.036, 3.561], [0.0, 7.553, 3.561], [-2.516, 6.306, 4.451], [0.001, 3.764, 4.451], [2.518, 3.763, 4.451], [0.001, 6.307, 4.451], [-0.002, 8.799, 4.451], [2.518, 6.307, 4.451], [-2.517, 3.764, 4.451], [0.002, 1.272, 4.451], [-1.26, 8.804, 5.341], [-1.258, 1.276, 5.339], [1.26, 6.308, 5.342], [-1.256, 6.303, 5.34], [1.258, 8.798, 5.338], [1.26, 3.765, 5.341], [-1.257, 3.758, 5.341], [1.26, 1.272, 5.341], [-1.255, 5.031, 6.179], [-3.781, 5.033, 6.179], [3.774, 5.042, 6.182], [1.262, 5.035, 6.184], [-1.261, 7.552, 6.275], [-1.256, 2.515, 6.29], [1.252, 7.555, 6.283], [1.264, 2.52, 6.284], [-2.518, 5.032, 7.027], [5.026, 5.036, 7.036], [0.009, 5.036, 7.038], [2.519, 5.037, 7.042], [-2.519, 2.516, 7.205], [-0.007, 7.554, 7.206], [-2.516, 7.556, 7.207], [0.006, 2.52, 7.214], [-2.53, 6.212, 8.004], [-2.507, 3.854, 8.012], [0.004, 6.22, 8.016], [-0.004, 8.889, 8.019], [-0.01, 1.179, 8.025], [2.512, 6.215, 8.03], [0.003, 3.859, 8.029], [2.52, 3.861, 8.027], [-1.267, 5.881, 8.79], [-3.768, 4.195, 8.798], [-3.792, 5.827, 8.835], [-1.247, 4.251, 8.852], [1.256, 5.846, 8.864], [3.775, 4.226, 8.863], [3.766, 5.861, 8.852], [1.266, 4.208, 8.849], [-1.27, 6.381, 10.061], [1.26, 8.751, 10.083], [-3.842, 6.161, 10.17], [-1.186, 3.934, 10.195], [1.266, 6.215, 10.217], [3.765, 3.863, 10.218], [1.297, 3.778, 10.161], [3.752, 6.273, 10.181], [-2.606, 7.422, 10.967], [-2.431, 2.664, 10.985], [-4.766, 4.809, 11.448], [-0.345, 5.422, 11.528], [2.484, 5.023, 11.571], [-2.545, 5.016, 12.816], [0.516, 3.612, 13.052], [-1.239, 7.815, 13.01], [1.216, 7.152, 13.028], [-0.758, 1.289, 13.122], [0.454, 9.258, 14.117], [-1.698, 3.178, 14.12], [-0.535, 5.756, 14.183], [2.43, 4.929, 14.174], [1.56, 1.788, 14.102], [-1.525, 7.969, 15.618], [-2.582, 4.982, 15.68], [1.425, 7.003, 15.621], [0.44, 3.898, 15.641], [-0.562, 0.986, 15.649], [2.458, 4.962, 17.277], [1.475, 1.948, 17.317], [0.435, 9.007, 17.304], [-0.546, 5.961, 17.295], [-1.594, 2.958, 17.318], [-1.555, 7.987, 18.702], [-2.576, 4.971, 18.709], [1.441, 6.974, 18.703], [0.446, 3.953, 18.699], [-0.57, 0.945, 18.698], [2.457, 4.96, 19.952], [1.453, 1.944, 19.966], [0.451, 8.998, 19.963], [-0.568, 5.964, 19.964], [-1.576, 2.954, 19.965], [1.446, 6.976, 21.305], [0.442, 3.957, 21.306], [-0.565, 0.934, 21.3], [-1.566, 7.982, 21.305], [-2.578, 4.964, 21.317], [2.458, 4.962, 22.643], [1.448, 1.939, 22.65], [0.438, 8.996, 22.651], [-0.565, 5.966, 22.662], [-1.569, 2.942, 22.649], [1.445, 6.99, 23.907], [0.446, 3.954, 23.913], [-0.561, 0.934, 23.904], [-1.577, 7.974, 23.913], [-2.577, 4.95, 23.917], [2.457, 4.985, 25.284], [1.447, 1.915, 25.305], [0.428, 8.976, 25.318], [-0.56, 5.969, 25.338], [-1.563, 2.957, 25.313], [1.472, 7.003, 27.004], [0.501, 3.958, 26.964], [-0.585, 0.934, 26.935], [-1.619, 7.996, 26.972], [-2.597, 4.914, 26.99]]}}], "notes_on_the_results": {"notes": ["the search could add or remove atoms at the chemical potentials given, as if from a reservoir, and the interface energy includes what that gained; had the two crystals been their only source, with pure elements left over, the same cells would give −4.84 J/m², or less if those elements reacted in turn"]}, "run_times": ["structure search with the learned potential PET-MAD (243 atoms): 1,323 s on 16 vCPUs (Intel Xeon).", "r²SCAN relaxation in our DFT code (243 atoms): 769 s on 16 vCPUs (Intel Xeon).", "r²SCAN single point in our DFT code (243 atoms): 3,177 s on 16 vCPUs (Intel Xeon)."]}